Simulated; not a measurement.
{"formula": "MgIrF6", "space_group": "R-3", "property": "electronic permittivity and Born charges", "method": {"name": "HSE06 perturbation theory, with the ions held, on the structure from r²SCAN, in its magnetic order", "program": "dft", "known_error": "In our tests of HSE06 on 15 magnetic insulators, beside four in which it gave no value or didn't finish, the electronic permittivity was typically 6% from the measured one, and no crystal's mean error was much over 10%, except in two compounds of Eu, whose values were 20 and 51% too high, but no tested crystal had a moment on a 4d or 5d metal."}, "notes": ["The indices and the reflectance, at normal incidence, hold well below the gap and above the vibrations, and the polarisability is by Clausius and Mossotti's relation. A single permittivity is a mean over directions, and the single index and the reflectance follow from the mean electronic permittivity. The principal indices are listed lowest first, and the birefringence is their spread.", "Tensors have x along a and y in the plane of a and b, and a Born tensor is that of the atom at its site's listed position, with a row for each direction of the field.", "The structure's stability wasn't tested in HSE06.", "The values leave out spin–orbit coupling.", "The remaining notes are on the crystal's structure and ground state.", "With spin–orbit coupling a gap in r²SCAN is usually too narrow, so it needn't be nearer the real one than the gap without.", "The magnetic orders were compared without spin–orbit coupling, which is strong on Ir, and can change which is lowest.", "r²SCAN can choose the wrong magnetic order, or give one to a crystal that really has none."], "caution": "Some of these results are doubtful; see the notes after them.", "structure": {"cell": {"a": 5.025, "c": 13.673}, "sites": [["Mg", "3a", 0, 0, 0], ["Ir", "3b", 0, 0, 0.5], ["F", "18f", 0.0059, 0.3696, 0.2498]], "relaxed_in": "r²SCAN", "starting_structure": "a calculated one, made by putting other elements into a structure from the Materials Project or the Crystallography Open Database and relaxing it with the learned potential PET-OMat"}, "values": {"electronic_permittivity": 2.4, "refractive_index": 1.55, "principal_refractive_indices": [1.544, 1.544, 1.555], "birefringence": 0.012, "reflectance_below_the_gap": 0.046, "electronic_polarisability_Å3_per_formula_unit": 7.55, "electronic_permittivity_tensor": [[2.38, 0, 0], [0, 2.38, 0], [0, 0, 2.42]], "born_charges_e": [{"site": "Mg", "mean": 2.46, "tensor": [[2.37, -0.46, 0], [0.46, 2.37, 0], [0, 0, 2.63]]}, {"site": "Ir", "mean": 3.57, "tensor": [[3.56, 0.09, 0], [-0.09, 3.56, 0], [0, 0, 3.58]]}, {"site": "F", "mean": -1.0, "tensor": [[-0.97, -0.41, 0.48], [-0.53, -1.0, 0.5], [0.52, 0.46, -1.04]]}]}, "ground_state": {"method": "r²SCAN", "program": "dft", "energy_above_hull_meV_per_atom": 0, "magnetic_order": "ferromagnetic", "kind_of_order_is_decided_in_this_method": false}, "notes_on_the_results": {"notes": ["Where the gap without exact exchange is narrow or closed, as it is here, HSE06's electronic permittivity can be far off.", "The remaining notes are on the crystal's structure and ground state.", "The magnetic order is undecided, since the lowest states are too close to rank with confidence.", "The gap depends on the order: in r²SCAN and on the same k-points, another state, with opposed spins and no net moment, has a gap that is 0.06 eV wider.", "Without a U, the gap in r²SCAN of a compound with moments on an open d shell can be several times too narrow.", "Spin–orbit coupling takes the ground state's largest spin moment from 0.52 to 0.31 μB."]}, "run_times": {"this_property": ["HSE06 single point (8 atoms, 98 k-points, spin-polarised): 20 s on 16 vCPUs (AMD EPYC).", "HSE06 DFPT permittivity and Born charges with their ground state (8 atoms, 98 k-points, further k-points of its own for the field's response, spin-polarised): 2.8 min on 16 vCPUs (AMD EPYC).", "Together these used 51 vCPU-minutes."]}}